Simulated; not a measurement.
{"formula": "BaBe2Si2O7", "space_group": "Pmn2_1", "property": "point defect", "of": {"defect": "N on O's site", "site": ["O", "2a", 0, 0.7751, 0.4093]}, "method": {"name": "DD-RSH-CAM supercell at one k-point, with the atoms held where r²SCAN left them after a search in PBEsol, and corrected for its size", "program": "VASP 6.6.1, with our DFT code for the band gap and the permittivities, and pydefect 0.10.1 for the correction", "known_error": "Four deep acceptors' levels were 0.4 to 1.2 eV deeper than measured."}, "notes": ["Only the nearest neighbours are listed, so longer bonds may be left out.", "The remaining notes are on the crystal's structure and ground state.", "The gap in r²SCAN is typically 20 to 30% too narrow, by our tests."], "caution": "Some of these results are doubtful; see the notes after them.", "structure": {"cell": {"a": 11.648, "b": 4.918, "c": 4.675}, "sites": [["Ba", "2a", 0, 0.2027, 0], ["Be", "4b", 0.2491, 0.8308, 0.007], ["Si", "4b", 0.1285, 0.675, 0.5209], ["O", "2a", 0, 0.7751, 0.4093], ["O", "4b", 0.133, 0.7302, 0.8603], ["O", "4b", 0.1394, 0.3553, 0.4522], ["O", "4b", 0.2231, 0.8663, 0.3579]], "relaxed_in": "r²SCAN", "starting_structure": "a measured one from the Crystallography Open Database"}, "values": {"host_band_gap_eV": 9.87, "stable_charges": null, "transition_levels": [{"charges": "+3/+2", "above_valence_band_eV": 1.52, "below_conduction_band_eV": 8.35}, {"charges": "+2/0", "above_valence_band_eV": null, "below_conduction_band_eV": null}, {"charges": "0/-1", "above_valence_band_eV": 4.32, "below_conduction_band_eV": 5.55}]}, "ground_state": {"method": "r²SCAN", "program": "our DFT code", "energy_above_hull_meV_per_atom": 0, "magnetic_order": "none"}, "notes_on_the_results": {"notes": ["Charges from +3 to −1 were calculated, in a supercell of 96 atoms whose images lie 9.8 Å apart. There, at one mean-value k-point, away from Γ, VASP relaxed 18 defect structures with PBEsol, and then, with r²SCAN, the best at each charge that the defect held. A relaxation stops, often at its first step in the second functional, once it is predicted to gain under 4 meV more in the first or 8 meV in the second, and that gain is counted. One that runs out of steps may have up to 50 meV left. The size correction (after Kumagai and Oba) uses a static permittivity of 8.7 to 9.5 by axis. Of three sites it is on the one that is lowest at a charge of −1, by 0.36 and 0.91 eV in PBEsol. Its other charges were started only there, and on another site its levels may differ. Of the four sites that O has, only three were calculated.", "VASP then ran DD-RSH-CAM on five of the defect's structures and on the perfect cell, with the atoms held. Those are the states that were stable in r²SCAN or might become so, and the hybrid hasn't tested any other charge. The valence-band top is the perfect cell's highest level, moved by r²SCAN's step from its k-point to the true top, and the gap of 9.9 eV is DD-RSH-CAM's by our DFT code. DD-RSH-CAM's share of exact exchange falls from 100% at short range to 34% at long range, which is the inverse of the crystal's electronic permittivity, and is half way between at 0.3 Å.", "The study in r²SCAN has these doubts. The closed shell at a charge of +1 came out unstable beside a stable open one, from whose structure it wasn't started. So a lower form or spin of it may have been missed, and its energy and levels aren't settled. The hybrid ran only on its structures, so a level beside a charge of +1 isn't settled here either.", "As the Fermi level rises through the gap, the defect's charge seems to go from +3 to +2, then 0, then −1. (+3/+2) lies 1.52 eV above the valence-band top and 8.35 eV below the conduction-band bottom. (+2/0) isn't settled, and came out 2.51 eV above the valence-band top and 7.36 eV below the conduction-band bottom. It takes more than one electron at once (negative U), and there the charge +1 lies 0.45 eV higher. (0/−1) lies 4.32 eV above the valence-band top and 5.55 eV below the conduction-band bottom.", "Counting from the valence-band top, the study from r²SCAN's energies, in HSE06's gap of 7.6 eV, has (+3/+2) at 0.32 eV; (+2/0) at 0.94 eV; (0/−1) at 2.76 eV. That puts (+3/+2) 7.32 eV, (+2/0) 6.70 eV and (0/−1) 4.88 eV below HSE06's conduction-band bottom. Not all of that study's levels are settled.", "At a charge of −1, it has 2 Si at 1.66 Å, where O had 2 Si at 1.66 Å. At a charge of 0, with one unpaired electron and 80% of the atoms' spin on one N, it has 2 Si at 1.74 Å, where O had 2 Si at 1.66 Å. At a charge of +2, with one unpaired electron and 94% of the atoms' spin on one O and one N, it has 1 O at 1.35 Å and 2 Si at 1.77 to 1.83 Å, where O had 2 Si at 1.66 Å, and lies 0.3 Å off the site, and one Si atom has moved 1.1 Å off its site. At a charge of +3, it has 1 O at 1.24 Å and 1 Si at 1.85 Å, where O had 2 Si at 1.66 Å (of which 1 Si is now 1.93 Å away), and lies 0.4 Å off the site, and one O atom has moved 1.3 Å towards the defect's site.", "At a charge of +3, DD-RSH-CAM leaves a force of 3.5 eV/Å, net of any in the perfect cell, on an atom, so that state might gain up to some tenths of an eV by relaxing.", "In the study in r²SCAN, the last hole at a charge of +3 is bound hardly more deeply, if at all, than one that traps itself in the perfect crystal, which gains 0.97 eV with its self-interaction avoided. So it may belong or pass to the host, and that charge may not be stable. In our tests on nine oxides of Zn, Cd or main-group metals, DD-RSH-CAM's gap was always wider than the measured one, by 0.7 eV on average. So this gap may be too wide, and levels may lie nearer one edge or both than is given."]}, "run_times": {"this_property": ["Our DFT code, r²SCAN DFPT permittivity and Born charges with their ground state (24 atoms, 32 k-points, further k-points of its own for the field's response): 24 s on 4 vCPUs (AMD EPYC).", "Our DFT code, RPA@r²SCAN dielectric matrix at one q-point with its ground state (24 atoms, 4 k-points, 1,117 empty bands, 150 eV screening cutoff): 32 s on 16 vCPUs (AMD EPYC).", "Our DFT code, DD-RSH-CAM single point (24 atoms, 18 k-points): 23 s on 16 vCPUs (AMD EPYC 9R45).", "Our DFT code, DD-RSH-CAM's screened stand-in single point with band energies (24 atoms, 18 k-points, bands at 2 k-points): 76 s on 16 vCPUs (Intel Xeon).", "Our DFT code, r²SCAN single point (24 atoms, 32 k-points): 13 s on 4 vCPUs (AMD EPYC).", "Our DFT code, HSE06 single point with band energies (24 atoms, 18 k-points, bands at 2 k-points): 61 s on 16 vCPUs (AMD EPYC).", "Our DFT code, r²SCAN single point with band energies (24 atoms, 72 k-points, bands at 4 k-points): 24 s on 4 vCPUs (AMD EPYC).", "Our DFT code, r²SCAN DFPT Γ-point phonons, permittivity and Born charges with their ground state (24 atoms, 32 k-points, further k-points of its own for the field's response): 42 s on 16 vCPUs (AMD EPYC).", "pydefect, finite-size charge corrections, 23 runs: 2 to 3 s each on 4 vCPUs, summing to 57 s.", "Its runs, timed or not, include those on the perfect crystal, and the semilocal search for the defect's structures."]}}